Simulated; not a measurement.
{"material": "amorphous As₃₀Ge₂₉Se₄₁", "nominal_atomic_percent": {"As": 30.0, "Ge": 29.0, "Se": 41.0}, "how_its_cells_were_made": "A learned potential (a NEP) cooled 6 melts of about 100 atoms (starting temperature 1200 K) at 0.7 K/ps, under 0.3 GPa, and another, PET-MAD, annealed them. VASP, in r²SCAN+rVV10 without spin, then relaxed each glass's atoms and volume at 0 K. The melts were cooled under a load, which was chosen to bring six trial glasses near their measured densities. So fast a quench leaves more disorder than a real glass has, and the composition may really crystallise or unmix.", "cell": "Number 3 of 5. One cell's values scatter about the glass's.", "atoms_in_the_cell": {"As": 30, "Ge": 29, "Se": 41}, "structure": {"method": "A learned potential's quench, last relaxed in r²SCAN+rVV10 by our DFT code.", "cubic_cell_side_angstrom": 14.123, "positions_angstrom": {"As": [[4.2, 8.56, 1.3], [13.06, 5.75, 3.01], [11.28, 10.91, 8.49], [1.12, 8.73, 4.06], [3.79, 9.09, 13.03], [6.32, 7.25, 1.16], [5.95, 10.23, 12.63], [1.8, 0.65, 1.01], [10.62, 3.24, 1.73], [4.13, 6.71, 12.27], [2.62, 12.24, 2.46], [1.62, 1.9, 13.02], [6.51, 3.29, 1.45], [13.1, 6.71, 13.36], [7.55, 8.53, 13.53], [6.09, 11.37, 1.47], [2.79, 6.87, 3.97], [3.1, 0.59, 11.47], [2.41, 6.76, 1.52], [11.52, 3.53, 7.87], [1.29, 10.52, 1.24], [1.46, 4.92, 4.75], [3.6, 10.7, 4.16], [13.4, 1.36, 12.59], [9.91, 0.26, 10.26], [5.92, 11.71, 3.97], [2.86, 1.62, 7.51], [9.56, 11.27, 12.26], [11.32, 12.95, 11.72], [0.3, 2.16, 2.23]], "Ge": [[3.02, 2.44, 9.84], [0.9, 11.04, 7.58], [2.28, 3.45, 2.96], [3.2, 3.58, 5.97], [1.06, 12.87, 4.25], [13.79, 1.18, 10.07], [9.71, 5.86, 10.23], [13.64, 7.67, 1.48], [5.99, 8.93, 10.56], [4.06, 9.41, 9.03], [8.6, 3.88, 5.8], [7.76, 8.49, 2.81], [9.95, 9.84, 10.29], [9.64, 4.26, 13.79], [1.79, 4.43, 12.74], [5.87, 3.29, 8.14], [13.14, 7.42, 4.82], [13.16, 11.05, 2.14], [9.46, 7.04, 4.03], [7.09, 11.85, 9.04], [13.54, 0.65, 7.37], [1.48, 8.87, 6.49], [0.94, 7.64, 10.23], [10.71, 5.6, 2.49], [8.5, 2.24, 2.43], [8.16, 12.86, 11.07], [14.09, 13.57, 13.99], [10.17, 13.1, 8.18], [6.84, 13.67, 0.63]], "Se": [[8.23, 3.39, 8.12], [5.08, 3.55, 10.37], [11.74, 5.69, 8.8], [5.26, 1.25, 1.16], [3.87, 8.5, 6.84], [1.45, 13.6, 10.23], [12.27, 13.06, 1.28], [8.04, 12.79, 7.12], [1.92, 10.13, 9.82], [2.68, 12.22, 6.01], [11.74, 9.29, 1.51], [7.37, 3.67, 13.37], [6.57, 14.0, 12.39], [1.03, 7.84, 12.69], [8.35, 10.38, 1.34], [13.3, 11.42, 4.53], [11.22, 0.35, 6.59], [14.09, 7.08, 7.04], [0.23, 0.96, 4.42], [6.91, 9.65, 4.7], [5.19, 1.12, 7.41], [1.04, 11.61, 13.22], [10.7, 4.07, 11.72], [6.49, 6.78, 11.53], [10.92, 4.0, 5.53], [12.75, 11.78, 10.13], [9.98, 6.55, 0.39], [7.82, 1.93, 4.69], [10.9, 7.96, 11.23], [0.88, 3.47, 10.25], [10.96, 8.35, 5.35], [7.81, 9.46, 9.0], [3.96, 2.22, 4.14], [4.75, 11.81, 8.93], [3.26, 6.7, 10.03], [13.72, 3.1, 7.03], [4.93, 4.99, 6.79], [7.62, 5.99, 5.16], [3.42, 4.55, 1.13], [13.78, 4.46, 13.92], [8.94, 0.05, 1.57]]}}, "density": {"method": "The volume that VASP's r²SCAN+rVV10 gave after the learned potential's quench.", "known_error": "It was about 4% under the measured density in 32 chalcogenide glasses and films.", "g_per_cm3": 4.48}, "thermal_conductivity": {"method": "Calculated by the harmonic theory of Allen and Feldman, in r²SCAN+rVV10 without spin, by our plane-wave PAW DFT code. That relaxed the cell's atoms again at its volume, to 0.003 eV/Å, and found its force constants by perturbation theory, at 300 eV and Γ. They were interpolated to 4×4×4 wavevectors, with the long-ranged forces of the Born charges. A mode's diffusivity sums its couplings to the others by the heat flux, and we gave that sum's delta function a Gaussian's standard deviation of 0.44 meV, which is four spacings of the lower half of the modes. The modes have Bose–Einstein statistics, and the structure is frozen at every temperature. Anharmonicity, the long free paths of sound waves, any electrons' heat and a film's interfaces are left out.", "known_error": "It usually reads low, and it failed its check on changes. For about 35 chalcogenide glasses and films at room temperature, it gave a median of about 0.75 of the measured value, and 0.6 to 1.15 for eight in ten. Most bulk selenides read about 0.7, as did Ge₂Sb₂Te₅, the best-measured film, while one laboratory's films and two Te-rich glasses mostly read high. It followed the changes among bulk Ge–Ga–Se glasses, but among like tellurides it did worse than assuming none. Other temperatures are unchecked, and many such glasses soften or crystallise below 600 K.", "at_300_k_w_per_m_k": 0.155, "along_x_y_and_z_at_300_k_w_per_m_k": [0.144, 0.158, 0.162], "by_temperature_w_per_m_k": {"100 K": 0.138, "150 K": 0.147, "200 K": 0.151, "250 K": 0.153, "300 K": 0.155, "400 K": 0.156, "500 K": 0.156, "600 K": 0.157}}, "dielectric_response": {"method": "Perturbation theory in r²SCAN+rVV10 by our DFT code, on one shifted k-point, with the ions' part from the harmonic modes at Γ. One soft mode can dominate that part in a cell.", "known_error": "These weren't checked against measurements, and defect levels in a quenched cell's gap can inflate them. In 99 chalcogenide cells the electronic constant was a median 6% above that of a method in VASP, and the static one 9%. In this cell, the program warned that the k-points may be too few for this response.", "electronic_dielectric_constant": 10.1, "static_dielectric_constant": 16.8, "mean_born_charges_e": {"As": 0.24, "Ge": 1.93, "Se": -1.54}}, "notes_on_the_results": {"remarks": ["One melt gave no relaxation. The relaxation stalled."]}, "run_times": ["r²SCAN+rVV10 relaxation, perturbation theory with a field and Allen–Feldman sums in our DFT code (100 atoms): 1,066 s on 16 vCPUs (AMD EPYC)."]}